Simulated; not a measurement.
{"formula": "RbZn2AsH2", "space_group": "Cmcm", "property": "orbital make-up of the electronic states", "method": {"name": "r²SCAN, with Löwdin's projections of the states", "program": "our DFT code", "known_error": "In our tests on 61 crystals, our DFT code and VASP agreed within 0.05 eV on a centre and 1 point on a share nine times in ten, but another choice of orbitals often changes a share by 10 to 60% of itself, and typically moves a centre by 0.1 eV, or by 0.3 for an early metal's d and 0.7 for a metal's p."}, "notes": ["Our DFT code projects the states on free atoms' orbitals, made orthogonal by Löwdin's method, and our own script averages over energy, so counts and shares are approximate.", "A shell's centre is the mean energy of the middle 80% of its filled states, over all its element's atoms, and its marks are the means around their 10% and 90% points. Its count includes its share of the bonds, so a formally empty shell has one too.", "In our tests against measurement (in arXiv:1505.05245 and arXiv:2007.11150), r²SCAN put the d states of Zn and Cd 1.6 to 3.2 eV too high.", "Energies are from the valence-band top, and states are counted down to −12 eV, or −17 for Rb 4p, Zn 3d, As 4s and As 4p. A shell may have gaps between its marks, so its centre is a mean and needn't be a level. Weight in a distant band can pull a mark far out, and the centre too.", "The shares of the highest filled and the lowest empty state are means over any states that are degenerate with them. Those within 0.3 eV can differ, since a flatter band nearby can outweigh that state.", "These states are calculated without spin–orbit coupling, which would split Rb 4p.", "The remaining notes are on the crystal's structure and ground state.", "The gap in r²SCAN is typically 20 to 30% too narrow, by our tests."], "caution": "Some of these results are doubtful; see the notes after them.", "structure": {"cell": {"a": 7.665, "b": 12.932, "c": 5.012}, "sites": [["Rb", "4c", 0, 0.1819, 0.25], ["Zn", "8e", 0.3267, 0, 0], ["As", "4c", 0, 0.6352, 0.25], ["H", "8g", 0.1926, 0.9492, 0.25]], "relaxed_in": "r²SCAN", "starting_structure": "a calculated one from the Alexandria database"}, "values": {"filled_shells": {"Rb 4p": {"electrons_per_atom": 6.0, "centre_eV": -11.44, "lower_mark_eV": -11.6, "upper_mark_eV": -11.2}, "Zn 3d": {"electrons_per_atom": 10.0, "centre_eV": -7.07, "lower_mark_eV": -7.9, "upper_mark_eV": -6.4}, "As 4s": {"electrons_per_atom": 1.8, "centre_eV": -9.63, "lower_mark_eV": -11.3, "upper_mark_eV": -5.2}, "As 4p": {"electrons_per_atom": 4.7, "centre_eV": -1.42, "lower_mark_eV": -4.8, "upper_mark_eV": -0.5}, "H 1s": {"electrons_per_atom": 1.5, "centre_eV": -4.38, "lower_mark_eV": -8.0, "upper_mark_eV": -1.1}}, "shares_within_0.3_eV_of_the_valence_band_top_percent": {"As 4p": 65, "H 1s": 24, "Zn 3d": 5, "the rest": 6}, "shares_within_0.3_eV_of_the_conduction_band_bottom_percent": {"As 4p": 1, "As 4s": 1, "H 1s": 1, "Zn 3d": 1, "the rest": 96}, "shares_of_the_highest_filled_state_percent": {"As 4p": 65, "H 1s": 25, "Zn 3d": 5, "the rest": 5}, "shares_of_the_lowest_empty_state_percent": {"Zn 3d": 1, "the rest": 99}}, "ground_state": {"method": "r²SCAN", "program": "our DFT code", "energy_above_hull_meV_per_atom": 27, "magnetic_order": "none"}, "notes_on_the_results": {"notes": ["The highest energy at which Rb 4p holds most of the states is −11.31 eV, and the next band begins 0.15 eV above that.", "The rest of the states lies in shells that aren't named, such as most elements' outer s, or in no orbital, as between the atoms. At the conduction-band bottom it is so large that the named shells are a poor description. Most metals' empty p shells aren't projected on, so their neighbours' counts and shares take in part of that weight.", "The remaining notes are on the crystal's structure and ground state.", "The crystal's relaxation began in space group P2_1/m with 12 atoms in the primitive cell, and ended within 0.03 Å of the higher symmetry of space group Cmcm."]}, "run_times": {"this_property": ["Our DFT code, r²SCAN single point with density of states (12 atoms, 80 k-points, 891-point k-mesh for the density of states): 32 s on 16 vCPUs (Intel Xeon)."]}}